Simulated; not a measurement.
{"formula": "Sn(SeO3)2", "space_group": "R3", "property": "orbital make-up of the electronic states", "method": {"name": "r²SCAN+rVV10, with Löwdin's projections of the states", "program": "our DFT code", "known_error": "In our tests on 61 crystals, our DFT code and VASP agreed within 0.05 eV on a centre and 1 point on a share nine times in ten, but another choice of orbitals often changes a share by 10 to 60% of itself, and typically moves a centre by 0.1 eV, or by 0.3 for an early metal's d and 0.7 for a metal's p."}, "notes": ["Our DFT code projects the states on free atoms' orbitals, made orthogonal by Löwdin's method, and our own script averages over energy, so counts and shares are approximate.", "A shell's centre is the mean energy of the middle 80% of its filled states, over all its element's atoms, and its marks are the means around their 10% and 90% points. Its count includes its share of the bonds, so a formally empty shell has one too.", "What a shell has below the lowest energy that is counted, as in the 2s bands of N, O and F, is left out, so its count can be short.", "Energies are from the valence-band top, and states are counted down to −12 eV, or −17 for Sn 5s. A shell may have gaps between its marks, so its centre is a mean and needn't be a level. Weight in a distant band can pull a mark far out, and the centre too.", "The shares of the highest filled and the lowest empty state are means over any states that are degenerate with them. Those within 0.3 eV can differ, since a flatter band nearby can outweigh that state.", "The rest of the states lies in shells that aren't named, such as most elements' outer s, or in no orbital, as between the atoms.", "These states are calculated without spin–orbit coupling, which would split Se 4p and Sn 5p.", "The remaining notes are on the crystal's structure and ground state.", "The gap in r²SCAN+rVV10 is typically 20 to 30% too narrow, by our tests."], "caution": "The crystal's structure or ground state is in some doubt; see the notes after the results.", "structure": {"cell": {"a": 4.903, "c": 18.743}, "sites": [["Sn", "3a", 0, 0, 0], ["Se", "3a", 0, 0, 0.229], ["Se", "3a", 0, 0, 0.438], ["O", "9b", 0.0239, 0.3443, 0.0669], ["O", "9b", 0.0235, 0.679, 0.9334]], "relaxed_in": "r²SCAN+rVV10", "starting_structure": "a calculated one from the Alexandria database"}, "values": {"filled_shells": {"Sn 5s": {"electrons_per_atom": 0.6, "centre_eV": -7.43, "lower_mark_eV": -11.7, "upper_mark_eV": -3.0}, "Sn 5p": {"electrons_per_atom": 1.0, "centre_eV": -4.99, "lower_mark_eV": -9.7, "upper_mark_eV": -1.7}, "Se 4p": {"electrons_per_atom": 2.1, "centre_eV": -4.84, "lower_mark_eV": -6.9, "upper_mark_eV": -1.5}, "O 2p": {"electrons_per_atom": 4.9, "centre_eV": -2.73, "lower_mark_eV": -6.8, "upper_mark_eV": -0.7}}, "shares_within_0.3_eV_of_the_valence_band_top_percent": {"O 2p": 78, "Se 4p": 10, "Sn 5p": 1, "the rest": 12}, "shares_within_0.3_eV_of_the_conduction_band_bottom_percent": {"Se 4p": 35, "Sn 5s": 26, "O 2p": 20, "Sn 5p": 1, "the rest": 18}, "shares_of_the_highest_filled_state_percent": {"O 2p": 78, "Se 4p": 10, "the rest": 12}, "shares_of_the_lowest_empty_state_percent": {"Se 4p": 37, "Sn 5s": 24, "O 2p": 21, "the rest": 18}}, "ground_state": {"method": "r²SCAN+rVV10", "program": "our DFT code", "energy_above_hull_meV_per_atom": 62, "magnetic_order": "none"}, "notes_on_the_results": {"notes": ["The remaining notes are on the crystal's structure and ground state.", "The crystal lies 62 meV per atom above another structure of this formula, one from the Materials Project in space group P2_1/c."]}, "run_times": {"this_property": ["Our DFT code, r²SCAN+rVV10 single point with density of states (9 atoms, 6×6×6 k-mesh, 14×14×14 k-mesh for the density of states): 35 s on 16 vCPUs (Intel Xeon)."]}}